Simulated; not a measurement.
{"fragment": "CH3C(CH2)N", "formula": "C3H5N", "face": "η₂-CuAl(001)", "about": "Part of a network of reactions for the thermal atomic layer deposition of CuAl on itself. The slab was cut from the crystal at rev-vdW-DF2's lattice (a = 12.064, b = 4.085, c = 6.914 Å), and is 11.3 Å thick, with its lowest 70% of atoms held and Al and Cu outermost. That cell is monoclinic, with β = 124.9°. In rev-vdW-DF2 it had the lowest surface energy of 43 endings of 6 low-index faces that aren't polar, each in its smallest cell, at chemical potentials midway between those of the film's equilibria with its two neighbouring solids. In rev-vdW-DF2's tests of this slab with Cl, CO and an adatom, a finer k-mesh than the energies' moved an energy of adsorption by up to 0.02 eV (1.6%), a wider cell (where the site was the same) by 0.01 eV (1.1%), and more held layers by 0.05 eV (3.6%), where the percentages are of those energies' mean size. The film is taken to be this form of the crystal, though it may grow in another, or be amorphous.", "method": "Plane-wave PAW DFT. rev-vdW-DF2 made the structures and vibrations, from starts that learned potentials proposed, and r²SCAN+rVV10, optB88-vdW and RPBE are single points on those structures. optB88-vdW is close kin to rev-vdW-DF2, so their agreement shows little, and RPBE has no dispersion, so it binds large fragments too weakly. A star marks what is adsorbed. Each fragment is alone in its cell on a clean face, where a film that grows is crowded and rough. Energies are electronic, with no zero-point energy unless they say so. The slab is Al60Cu55, with its lowest 80 atoms held, in a cell of 1.23 nm² by 27.5 Å, with a dipole correction. Its k-mesh is 2×2 shifted for structures and 3×3 shifted for energies, which are extrapolated from a Gaussian smearing of 0.2 eV. Each energy had a search for lower electronic states. rev-vdW-DF2's also tested for a magnet, and the other methods have spin only where it found one. Free molecules and solids were relaxed in rev-vdW-DF2 too, in cells and meshes of their own, and each method has one cutoff for them and the slab. Atoms count as bonded within 1.22 times the sum of their covalent radii plus 0.1 Å, and hollows of different stacking aren't told apart. Wavenumbers are with the slab held still, so by the reduced mass the stretch of a bond to one of its atoms is too low, by up to about half where that atom is much the lighter.", "search": "The learned potential PET-MAD relaxed 112 starts, which were made by docking it at random sites. It then tried 64 changes to the lowest. Another learned potential relaxed 144 more starts. DFT relaxed 3 of the proposed structures.", "known_errors": ["Against 9 binding energies of H, O and small molecules on Ru, Rh and Ir, derived from measurements, the mean absolute error was 0.33 eV (29% of the mean size) in rev-vdW-DF2, 0.49 (43%) in r²SCAN+rVV10, 0.33 (29%) in optB88-vdW and 0.29 (25%) in RPBE. In rev-vdW-DF2, all of them were too strong. RPBE's error is mostly that of NH₃ and two alkanes, which it binds too weakly or not at all. In rev-vdW-DF2, 7 differences between them of over 0.2 eV (0.61 on average) were 25% off, and 100% had the right sign. So rev-vdW-DF2 missed our pass mark (0.2 eV and 25%, with differences under 50% off and 85% right in sign). Trends between faces are barely tested. No measured case had a halogen, a precursor or a large ligand, or was on Mo or a compound.", "A random 75 early fragments were searched again, about three times as hard and from another seed. In rev-vdW-DF2 that found a state over 0.1 eV lower (3% of a mean formation energy) in 6 of them, by at most 0.8 eV. The larger ones among them had had about 50 to 65 starts on PET-MAD, where later ones have 112."], "first_starts_that_became_something_else_on_PET-MAD": {"cyclo[C(CH3)CH2N]*": 2}, "formation_energy_eV": {"reaction": "3 CH4(g) + NH3(g) → CH3C(CH2)N* + 5 H2(g)", "rev-vdW-DF2": 1.75, "r²SCAN+rVV10": 2.22, "optB88-vdW": 1.53, "RPBE": 2.97, "range": "1.44 eV, 68% of their mean size (0.69 eV without RPBE)", "signs": "agree"}, "in_rev-vdW-DF2": {"bonded": "C to 1 Al; N to 2 Al", "bonds_to_the_slab_Å": {"C1–Al(s)": [2.13], "N9–Al(s)": [1.96, 2.0]}, "own_bonds_Å": {"C1–H2": 1.1, "C1–H3": 1.1, "C1–C4": 1.45, "C4–C5": 1.51, "C5–H6": 1.1, "C5–H7": 1.1, "C5–H8": 1.1, "C4–N9": 1.32}, "bader_charge_e": -1.61, "bader_charges_e": {"C1": -0.53, "H2": 0.01, "H3": 0.01, "C4": 0.55, "C5": -0.01, "H6": 0.02, "H7": 0.0, "H8": 0.02, "N9": -1.7}, "work_function_eV": {"clean": 4.09, "with_it": 3.87}, "largest_move_of_a_slab_atom_Å": 0.53, "wavenumbers_cm-1": "105 124 127 195 260 321 331 446 564 611 695 842 891 963 988 1064 1250 1336 1393 1412 1419 1457 2911 2961 2978 3020 3037", "poses_and_their_eV_above_it_on_the_structures_mesh": [["C to 1 Al; N to 2 Al", 0.0], ["C to 1 Al; N to 1 Al and 1 Cu", 0.48], ["C to 1 Al; N to 1 Al and 1 Cu", 0.5]], "structure_Å": "C1 0.00 0.00 2.15; H2 0.25 -0.70 2.96; H3 0.82 0.71 1.96; C4 -1.32 0.59 2.23; C5 -2.33 -0.13 3.08; H6 -1.99 -0.13 4.13; H7 -3.32 0.35 3.03; H8 -2.42 -1.18 2.77; N9 -1.70 1.58 1.44; Al(s) -0.07 -1.00 0.27; Al(s) -0.50 2.47 0.17; Al(s) -3.29 1.20 0.27"}, "run_times": ["a search for a fragment's poses with the learned potential PET-MAD (124 atoms): 860 s on 16 vCPUs (Intel Xeon).", "relaxations with a learned potential, and not DFT (124 atoms): 21 s on one shared H100.", "rev-vdW-DF2 relaxation of a slab, 4 runs (115 to 124 atoms): 109 to 161 s each on 16 vCPUs (AMD EPYC, Intel Xeon).", "rev-vdW-DF2 single point on a slab, with a search for lower electronic states, 3 runs (115 to 124 atoms): 61 to 696 s each on 16 vCPUs (Intel Xeon).", "r²SCAN+rVV10 single point on a slab, with a search for lower electronic states, 2 runs (115 to 124 atoms): 171 to 200 s each on 16 vCPUs (AMD EPYC).", "optB88-vdW single point on a slab, with a search for lower electronic states, 2 runs (115 to 124 atoms): 96 to 266 s each on 16 vCPUs (Intel Xeon).", "RPBE single point on a slab, with a search for lower electronic states, 2 runs (115 to 124 atoms): 43 to 102 s each on 16 vCPUs (AMD EPYC, Intel Xeon).", "rev-vdW-DF2 force constants of an adsorbate by finite differences in the DFT code, 2 runs (124 atoms): 910 to 1,350 s each on 16 vCPUs (Intel Xeon)."]}